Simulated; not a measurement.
{"step": "MoO2Cl2* + Si* → MoO2Cl* + SiCl*", "face": "hexagonal MoSi₂(10-11)", "about": "Part of a network of reactions for the thermal atomic layer deposition of MoSi2 on itself. The slab was cut from the crystal at rev-vdW-DF2's lattice (a = 4.612, c = 6.600 Å), and is 6.8 Å thick, with its lowest 45% of atoms held and Si outermost. In rev-vdW-DF2 it had the lowest surface energy, by only 0.7%, of 24 endings of 6 low-index faces that aren't polar, each in its smallest cell, at chemical potentials midway between those of the film's equilibria with its two neighbouring solids. In rev-vdW-DF2's tests of this slab with Cl, CO and an adatom, a finer k-mesh than the energies' moved an energy of adsorption by up to 0.02 eV (1.5%), a wider cell (where the site was the same) by 0.02 eV (1.3%), and more held layers by 0.03 eV (2.0%), where the percentages are of those energies' mean size. The solid MoSi2 of a cycle's reactions is the usual form, against which this one's static energy is +0.028 eV an atom in rev-vdW-DF2. The film is taken to be this form of the crystal, though it may grow in another, or be amorphous.", "method": "Plane-wave PAW DFT in our DFT code. rev-vdW-DF2 made the structures and vibrations, from starts that learned potentials proposed, and r²SCAN+rVV10, optB88-vdW and RPBE are single points on those structures. optB88-vdW is close kin to rev-vdW-DF2, so their agreement shows little, and RPBE has no dispersion, so it binds large fragments too weakly. A star marks what is adsorbed. Each fragment is alone in its cell on a clean face, where a film that grows is crowded and rough. Energies are electronic, with no zero-point energy unless they say so. The slab is Mo18Si42, with its lowest 27 atoms held, in a cell of 1.07 nm² by 22.5 Å, with a dipole correction. Its k-mesh is 2×2 shifted for structures and 3×3 for energies, which are extrapolated from a Gaussian smearing of 0.2 eV. Each energy had a search for lower electronic states. rev-vdW-DF2's also tested for a magnet, and the other methods have spin only where it found one. Wavenumbers are with the slab held still, so by the reduced mass the stretch of a bond to one of its atoms is too low, by up to about half where that atom is much the lighter. Reactants and products are each at their lowest found, and apart, from runs that aren't among those timed here. For a metal complex that any cycle doses, a whole silane, H2, O2, O3 and N2O, that is only among the forms in which it lands from the gas. Atoms count as bonded within 1.22 times the sum of their covalent radii plus 0.1 Å, and hollows of different stacking aren't told apart.", "search": "The learned potential PET-MAD began 18 scans and 40 guesses with the bonds half made, and refined the lowest, which it also tried at 24 other places. Another learned potential climbed from 32 copies of the lowest tops. DFT tried 2 of the lowest paths, and a lower one may exist. Moves between sites and conformers are taken to be faster than the step. One calculator jumped between all these structures, which is the likely cause of any warning on its trajectory's energy.", "known_errors": ["Against 15 barriers of small molecules on Ru, Rh, Ir and NiAl, derived from measurements (three are those of functionals that match molecular beams, one of them RPBE), the mean absolute error was 0.41 eV (46% of the mean size) in rev-vdW-DF2, 0.50 (55%) in r²SCAN+rVV10, 0.35 (39%) in optB88-vdW and 0.16 (18%) in RPBE. On average rev-vdW-DF2 put the 7 from the gas 0.56 eV (77%) too low, the 5 splittings on the surface 0.29 eV (31%) too low and the 3 recombinations 0.28 eV (22%) too high. In rev-vdW-DF2, 29 differences between them of over 0.2 eV (0.87 on average) were 58% off, and 86% had the right sign. So rev-vdW-DF2 missed our pass mark (0.2 eV and 25%, with differences under 50% off and 85% right in sign). RPBE met it. Trends between faces are barely tested. No measured case had a halogen, a precursor or a large ligand, or was on Mo or a silicide.", "In all 26 whole reactions that were checked against tabulated enthalpies (of metal halides, carbonyls and RuO₄), all four methods put the way from the gaseous precursor to the film too far uphill, by a mean 1.6 to 1.9 eV a molecule (47% to 57% of the mean size). Their spread doesn't show this error, and how it's shared among the steps is unknown.", "A random 162 steps were searched again on PET-MAD alone, about three times as hard and from another seed. In rev-vdW-DF2 its top was over 0.1 eV lower (about 14% of a typical barrier) in 24, and that much higher in 11. Only 10 of the lower ones were converged saddles that lead to the products, and those were at most 0.5 eV lower.", "As a test of the program alone, VASP made r²SCAN+rVV10 single points on the same structures for 1099 steps of smaller fragments without spin. Its barriers differed from our DFT code's by a mean 0.004 eV (0.6% of their mean size), and by at most 0.03."], "outcome": "The top is a saddle that was converged on DFT's forces, with a negative curvature along its mode. DFT relaxations from its two sides gave the structures before and after it. Those could stop at 0.05 eV/Å, so either may be a shelf and no true minimum.", "top_above_the_reactants_eV": {"rev-vdW-DF2": 0.95, "r²SCAN+rVV10": 1.24, "optB88-vdW": 0.93, "RPBE": 1.05, "range": "0.31 eV, 30% of their mean size (0.31 eV without RPBE)"}, "reaction_energy_eV": {"rev-vdW-DF2": -0.3, "r²SCAN+rVV10": -0.2, "optB88-vdW": -0.32, "RPBE": -0.45, "range": "0.25 eV, 79% of their mean size (0.12 eV without RPBE)", "signs": "agree"}, "rates": {"about": "By transition-state theory, at kT/h over the highest in free energy of the top and the two sides, with no tunnelling, diffusion or count of equivalent paths. Where two fragments meet, a constant is per site, and is to be multiplied by both coverages. The adsorbate's atoms vibrate harmonically on a rigid slab, with imaginary modes and those under 50 cm⁻¹ raised to that, which understates the entropy of what is loosely bound.", "°C": [200, 300, 400], "forward": {"rev-vdW-DF2_zero_point_change_to_the_top_eV": -0.02, "rev-vdW-DF2_prefactor_over_the_top_at_300_°C_per_s": "5.4e+12", "log10_rate_constant_per_s": {"rev-vdW-DF2": [2.8, 4.6, 5.8], "r²SCAN+rVV10": [-0.3, 2.0, 3.6], "optB88-vdW": [3.0, 4.7, 5.9], "RPBE": [1.7, 3.7, 5.0], "range": [3.3, 2.7, 2.3], "range_without_RPBE": [3.3, 2.7, 2.3]}}, "backward": {"rev-vdW-DF2_zero_point_change_to_the_top_eV": -0.02, "rev-vdW-DF2_prefactor_over_the_top_at_300_°C_per_s": "2.1e+12", "log10_rate_constant_per_s": {"rev-vdW-DF2": [-0.8, 1.5, 3.2], "r²SCAN+rVV10": [-2.8, -0.1, 1.7], "optB88-vdW": [-0.8, 1.5, 3.1], "RPBE": [-3.5, -0.7, 1.2], "range": [2.7, 2.2, 2.0], "range_without_RPBE": [2.0, 1.6, 1.5]}}}, "in_rev-vdW-DF2": {"apart": {"MoO2Cl2*": "Mo to 2 Mo and 3 Si; Cl to 1 Si; O to 1 Mo and 1 Si; O to 1 Si", "Si*": "Si to 1 Mo and 4 Si", "MoO2Cl*": "Mo to 2 Mo and 3 Si; O to 1 Si; O to 1 Mo and 1 Si", "SiCl*": "Si to 2 Mo and 3 Si"}, "along_the_path": {"before": {"eV_against_the_top_on_the_structures_mesh": -0.39, "parting_Mo1–Cl2_Å": 2.31, "forming_Cl2–Si6_Å": 3.61, "bonded": "Mo to 2 Mo and 3 Si; Cl to 1 Si; O to 1 Mo and 1 Si; O to 1 Si; Si to 2 Mo and 3 Si"}, "top": {"eV_against_the_top_on_the_structures_mesh": 0.0, "parting_Mo1–Cl2_Å": 2.63, "forming_Cl2–Si6_Å": 2.5, "bonded": "Mo to 2 Mo and 3 Si; O to 1 Mo and 1 Si; O to 1 Si; Si to 2 Mo and 3 Si"}, "after": {"eV_against_the_top_on_the_structures_mesh": -1.14, "parting_Mo1–Cl2_Å": 4.78, "forming_Cl2–Si6_Å": 2.07, "bonded": "Mo to 2 Mo and 3 Si; O to 1 Mo and 1 Si; O to 1 Si; Si to 2 Mo and 3 Si"}}, "at_the_top": {"bonds_to_the_slab_Å": {"Mo1–Si(s)": [2.47, 3.07, 3.17], "Mo1–Mo(s)": [2.95, 2.97], "O4–Si(s)": [1.75], "O4–Mo(s)": [2.19], "O5–Si(s)": [1.66], "Si6–Mo(s)": [2.49, 2.61], "Si6–Si(s)": [2.56, 2.67, 2.9]}, "own_bonds_Å": {"Mo1–Cl2": 2.63, "Mo1–Cl3": 2.33, "Mo1–O4": 1.99, "Mo1–O5": 1.94, "Cl2–Si6": 2.5}, "bader_charge_e": -2.02, "bader_charges_e": {"Mo1": 1.41, "Cl2": -0.55, "Cl3": -0.49, "O4": -1.32, "O5": -1.31, "Si6": 0.23}, "work_function_eV": {"clean": 5.07, "with_it": 5.29}, "d_band_centre_of_the_bonded_atoms_when_clean_eV": -0.19, "largest_move_of_a_slab_atom_Å": 0.46, "wavenumbers_cm-1": "67i 57 72 119 122 148 175 181 194 227 264 273 333 341 419 464 569 663", "structure_Å": "Mo1 0.00 0.00 1.01; Cl2 1.02 2.11 2.21; Cl3 1.19 -0.99 2.75; O4 -1.74 0.87 0.60; O5 -1.03 -1.65 0.90; Si6 2.35 3.33 0.49; Mo(s) 0.56 -1.03 -1.70; Mo(s) -0.88 1.79 -1.19; Si(s) 1.55 1.03 -0.62; Si(s) -1.62 -2.26 -0.53; Si(s) 2.61 -1.28 0.04; Si(s) -3.34 0.35 0.13; Mo(s) 3.61 2.36 -1.58; Mo(s) 2.22 5.20 -1.15; Si(s) 4.71 4.67 -0.53; Si(s) -0.10 3.88 -0.03"}}, "run_times": ["a search for a fragment's poses with the learned potential PET-MAD (65 atoms): 1,465 s on 16 vCPUs (Intel Xeon).", "a search for a step's saddles with the learned potential PET-MAD (66 atoms): 1,590 s on 16 vCPUs (Intel Xeon).", "rev-vdW-DF2 search for a saddle and its ends in our DFT code, with the learned potential PET-MAD choosing the steps (66 atoms): 722 s on 16 vCPUs (AMD EPYC).", "rev-vdW-DF2 relaxation of a slab in our DFT code (60 atoms): 35 s on 16 vCPUs (Intel Xeon).", "rev-vdW-DF2 single point on a slab in our DFT code, with a search for lower electronic states, 3 runs (60 to 66 atoms): 17 to 411 s each on 16 vCPUs (AMD EPYC, Intel Xeon).", "r²SCAN+rVV10 single point on a slab in our DFT code, with a search for lower electronic states, 2 runs (60 to 66 atoms): 61 to 64 s each on 16 vCPUs (AMD EPYC).", "optB88-vdW single point on a slab in our DFT code, with a search for lower electronic states, 2 runs (60 to 66 atoms): 57 to 101 s each on 16 vCPUs (Intel Xeon).", "RPBE single point on a slab in our DFT code, with a search for lower electronic states, 2 runs (60 to 66 atoms): 17 to 34 s each on 16 vCPUs (AMD EPYC, Intel Xeon).", "searches for saddles and their ends with a learned potential, and not DFT (66 atoms): 25 s on one shared H100.", "rev-vdW-DF2 force constants of an adsorbate by finite differences in our DFT code (66 atoms): 746 s on 16 vCPUs (Intel Xeon)."]}